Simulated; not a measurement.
{"formula": "CaAu6Zn6", "space_group": "P6/mmm", "property": "Bader charges", "method": {"name": "r²SCAN, with Bader's analysis of the density", "program": "our DFT code", "known_error": "In our tests on over 100 crystals, our DFT code's and VASP's mean charges of an element differed by 0.01 e in the median, and by about 0.3 e at most, in perchlorates, where our DFT code's match a calculation with all the electrons."}, "notes": ["Sites are numbered by element in the order of the structure's list, and are given only where an element's atoms differ by 0.05 e or more.", "A Bader charge is not an oxidation state: in a salt it's usually smaller, and in an alloy it also counts how the atoms share the space.", "Our own script averages the atoms' charges, and gives any maximum of the density on a bond between two like atoms of a non-metal or metalloid to those atoms.", "Electrons between the atoms, as in an electride, count as an atom's unless the density has a maximum there.", "The values leave out spin–orbit coupling."], "values": {"mean_charges_e": {"Ca": 1.44, "Au": -0.66, "Zn": 0.42}, "charges_of_unlike_sites_e": {"Au1": -0.91, "Au2": -0.45, "Au3": -0.61}, "mean_basin_volumes_Å3": {"Ca": 12.5, "Au": 22.0, "Zn": 12.2}}, "structure": {"cell": {"a": 5.319, "c": 8.885}, "sites": [["Ca", "1a", 0, 0, 0], ["Au", "2c", "1/3", "2/3", 0], ["Au", "2d", "1/3", "2/3", 0.5], ["Au", "2e", 0, 0, 0.3383], ["Zn", "6i", 0.5, 0, 0.2488]], "relaxed_in": "r²SCAN", "starting_structure": "a calculated one from the Alexandria database"}, "ground_state": {"method": "r²SCAN", "program": "our DFT code", "energy_above_hull_meV_per_atom": 0, "magnetic_order": "none"}, "run_times": {"this_property": ["Our DFT code, r²SCAN single point with Bader charges (13 atoms, 600 k-points): 65 s on 4 vCPUs (Intel Xeon)."]}}